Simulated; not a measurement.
{"material": "amorphous SiO₂/largely crystalline HfO₂ with an oxide layer of 75% Po and 25% La", "family": "dipole layers between amorphous silica and largely crystalline hafnia", "design": {"dopant": "La", "codopant": "Po", "share": 75}, "added_cations_1e14_per_cm2": {"La": 1.81, "Po": 5.44}, "method": "Learned potentials made this structure. NEP89 quenched the two films, and PET-MAD relaxed them, and then, with every mass set to 25 u, melted the middle of the stack at 5000 K, held it at 3200 K for 4.5 ps, cooled it to 1400 K in 9 ps and then to 100 K, and relaxed it. r²SCAN at 500 eV (PAW, Γ point, dipole correction) then relaxed it for up to 12 steps, towards 0.12 eV/Å. Atoms tagged 0 stayed where the potentials put them, and those tagged 2 moved as one body. The undoped stacks' and crystalline oxides' values were calculated beforehand in the DFT code, with the same PAW files. A threshold shift is the vacuum step of a blank, which is the same stack with a layer of HfO₂, less this stack's.", "check_against_measurements": "This method missed its check: for six elements, differences between mean shifts were 0.32 V off, where 0.25 was allowed and predicting no change gives 0.44. That supports a large change's direction, and not its size. The other quantities are unchecked. No measured shift was compared for Po.", "limits": "There is no silicon channel, gate metal or fixed charge, and the layer was put at the interface by hand. The potentials have no explicit long-range electrostatics. PET-MAD's energies favour large dipoles more than r²SCAN's do, so it probably exaggerates differences between layers. The slab's free faces can set its gap. The melt's height is fixed by an assumed volume for each oxide, which the added thickness mostly repeats.", "note": "This is one small glass. Its step scatters from glass to glass by 0.6 to 1.2 V, depending on the layer, so only the mean of many is a prediction. A state's shares are as the DFT code divides it among the atoms, and another division would give other shares.", "zero_of_the_shifts": "The blank only adds HfO₂ to HfO₂, which should shift nothing, yet its vacuum step lies 0.26 ± 0.05 V from that of the stack with no layer, for an unknown cause. So the zero of these shifts is unsure by about that much, and those from the blank were mostly more negative than the measured ones.", "threshold_shift_of_all_cells_V": {"mean": -0.697, "standard_error": 0.066, "cells": 127, "mean_from_the_stack_with_no_layer": -0.438}, "r2SCAN": {"vacuum_step_hafnia_less_silica_eV": -0.109, "slab_gap_eV": 1.762, "highest_filled_state_shares": {"O": 0.93, "Si": 0.0, "Hf": 0.06, "Po": 0.0, "La": 0.0}, "lowest_empty_state_shares": {"O": 0.47, "Si": 0.03, "Hf": 0.0, "Po": 0.5, "La": 0.0}, "threshold_shift_V": -0.688, "largest_force_left_eV_per_angstrom": 0.269, "dopants": {"La": {"effective_coordination_number": 5.78, "oxygen_bond_angstrom": 2.475, "share_of_its_oxygens_on_Si": 0.25, "share_of_its_oxygens_on_Hf": 0.83}, "Po": {"effective_coordination_number": 3.51, "oxygen_bond_angstrom": 2.086, "share_of_its_oxygens_on_Si": 0.5, "share_of_its_oxygens_on_Hf": 0.4}}, "Si_O_Si_bridges": 42, "oxygens_on_one_Si": 12, "O_O_bonds": 0}, "structure_from_the_learned_potentials": {"cell_angstrom": [10.5, 10.5, 30.0], "elements": "O Si O O Si O O O Si O O O Si Si O O Si O O Si Si Si O O O O O O O Si Si O O Si O Si Si O Si O O O O O O O Si O O Si O Si O Si O Si O O O Si O O O Si O O Si Si O O O O O O Hf O O Hf O Hf O Hf O O Hf O O O O O O Hf O O Hf Hf O O Hf O Hf O O O O O O Hf Hf Hf O Hf O Hf Hf O Hf O O O O Hf O O O Hf Hf O O Hf O O O Hf O O Hf O O O Hf O O O Po O O O O O La O O Po O La O Po Po O O O Po O Po O O", "tags": "11101001111001111000000001101101110011010000100011111010011010010000101122212222121121212211212111112211211111222112112211221221122212111222122111111111111111111111111", "positions_angstrom": [[10.294, 9.62, 12.105], [10.016, 1.433, 15.642], [5.037, 5.32, 9.682], [5.727, 4.44, 7.57], [4.823, 8.397, 11.784], [9.86, 3.636, 6.17], [4.069, 10.345, 7.909], [6.85, 6.682, 9.016], [10.066, 9.345, 13.696], [6.906, 3.76, 9.864], [6.162, 8.263, 12.686], [3.89, 1.062, 5.566], [5.192, 7.603, 6.354], [7.2, 2.177, 9.996], [0.538, 6.116, 10.657], [2.923, 6.529, 9.702], [1.389, 6.987, 9.587], [2.062, 2.992, 5.919], [9.553, 6.292, 6.328], [6.739, 4.906, 8.727], [4.602, 10.347, 6.363], [10.162, 10.208, 6.796], [0.714, 2.523, 8.106], [4.682, 3.587, 5.482], [3.867, 2.398, 7.825], [8.515, 8.887, 13.593], [2.186, 10.235, 11.955], [0.279, 1.008, 5.999], [8.768, 2.03, 9.429], [7.873, 7.969, 9.341], [3.622, 2.554, 6.205], [1.194, 8.614, 10.002], [4.709, 10.045, 11.762], [7.709, 7.893, 12.585], [6.201, 0.14, 6.531], [4.479, 6.776, 9.198], [0.915, 9.922, 10.997], [10.087, 3.84, 11.62], [4.22, 1.172, 8.851], [3.248, 1.124, 10.097], [7.399, 4.626, 5.594], [4.439, 8.884, 5.656], [8.222, 4.952, 8.041], [5.248, 6.187, 5.56], [5.802, 1.465, 9.374], [1.017, 6.368, 8.036], [5.783, 4.693, 5.977], [9.318, 7.638, 8.664], [3.77, 7.465, 12.539], [0.644, 5.07, 11.878], [0.555, 0.969, 10.45], [3.503, 0.573, 11.63], [10.306, 0.143, 14.632], [8.778, 4.847, 6.494], [0.416, 1.772, 16.928], [7.301, 9.563, 7.034], [8.658, 9.953, 6.255], [0.169, 5.776, 13.249], [0.295, 6.039, 15.852], [10.303, 7.266, 7.42], [3.694, 5.671, 16.547], [10.142, 0.188, 8.35], [4.367, 7.405, 7.724], [0.894, 6.62, 14.456], [7.586, 9.566, 8.636], [0.325, 8.695, 6.766], [10.347, 1.604, 9.117], [0.586, 2.57, 6.491], [8.348, 7.272, 16.397], [6.732, 8.081, 6.631], [8.078, 8.024, 10.975], [4.958, 7.987, 10.217], [8.808, 9.382, 22.504], [5.308, 6.66, 22.703], [1.809, 8.134, 24.089], [7.097, 5.029, 20.866], [3.55, 1.738, 24.512], [0.055, 0.297, 22.982], [5.301, 4.13, 22.506], [0.055, 5.546, 22.989], [7.278, 1.824, 11.579], [5.31, 8.133, 24.093], [6.029, 10.406, 16.07], [3.412, 0.906, 16.944], [7.056, 0.296, 22.99], [3.577, 5.183, 20.796], [7.054, 1.735, 24.518], [1.764, 0.212, 18.904], [0.058, 9.429, 24.456], [1.806, 6.659, 22.701], [0.042, 5.304, 20.874], [8.899, 4.363, 20.129], [1.805, 1.41, 22.697], [8.436, 1.332, 15.954], [8.802, 2.882, 24.094], [3.76, 6.945, 18.454], [3.573, 0.124, 20.88], [8.505, 5.5, 18.518], [4.181, 9.634, 16.728], [5.245, 4.183, 12.32], [1.802, 2.881, 24.09], [7.061, 9.429, 24.466], [5.669, 7.548, 19.559], [2.764, 8.368, 17.579], [3.558, 6.99, 24.512], [4.95, 10.298, 18.666], [1.963, 2.467, 19.984], [5.303, 4.244, 20.369], [1.812, 9.405, 20.368], [5.051, 4.081, 16.873], [0.055, 1.735, 24.514], [3.556, 5.546, 22.988], [8.807, 6.66, 22.702], [3.505, 1.434, 18.909], [1.731, 4.439, 20.162], [8.805, 1.412, 22.7], [0.155, 1.628, 19.082], [4.68, 3.543, 14.933], [3.56, 9.432, 24.464], [0.059, 6.987, 24.517], [5.29, 7.737, 17.08], [8.928, 9.536, 20.204], [5.313, 9.38, 22.508], [5.306, 1.408, 22.704], [5.475, 5.24, 18.564], [8.809, 8.133, 24.09], [7.055, 5.545, 22.991], [0.306, 3.82, 18.682], [9.349, 0.107, 18.588], [3.555, 0.296, 22.987], [7.046, 4.178, 24.467], [1.812, 9.381, 22.503], [5.035, 2.432, 19.885], [5.302, 2.884, 24.092], [10.27, 2.744, 14.632], [0.062, 0.268, 20.893], [5.191, 9.291, 20.385], [8.797, 4.132, 22.509], [7.06, 6.986, 24.518], [1.803, 4.13, 22.507], [6.906, 6.843, 18.038], [0.048, 4.178, 24.463], [3.551, 4.181, 24.464], [6.557, 5.426, 16.164], [8.315, 5.657, 15.175], [7.842, 6.415, 13.277], [8.947, 2.46, 19.874], [3.777, 1.991, 12.381], [3.447, 3.346, 17.896], [8.216, 8.139, 18.922], [1.623, 4.068, 16.709], [2.41, 6.147, 14.368], [0.159, 8.282, 20.042], [7.125, 0.8, 17.469], [1.991, 5.808, 18.645], [10.293, 7.112, 18.102], [3.327, 8.1, 20.192], [9.171, 2.417, 12.793], [3.821, 3.898, 10.937], [7.683, 3.457, 13.725], [3.701, 8.786, 14.946], [6.345, 2.631, 17.226], [4.277, 6.919, 14.653], [2.166, 4.482, 12.004], [5.696, 2.533, 13.56], [0.527, 8.178, 14.266], [7.041, 10.189, 20.78]]}, "structure_after_r2SCAN": {"cell_angstrom": [10.5, 10.5, 30.0], "elements": "O Si O O Si O O O Si O O O Si Si O O Si O O Si Si Si O O O O O O O Si Si O O Si O Si Si O Si O O O O O O O Si O O Si O Si O Si O Si O O O Si O O O Si O O Si Si O O O O O O Hf O O Hf O Hf O Hf O O Hf O O O O O O Hf O O Hf Hf O O Hf O Hf O O O O O O Hf Hf Hf O Hf O Hf Hf O Hf O O O O Hf O O O Hf Hf O O Hf O O O Hf O O Hf O O O Hf O O O Po O O O O O La O O Po O La O Po Po O O O Po O Po O O", "tags": "11101001111001111000000001101101110011010000100011111010011010010000101122212222121121212211212111112211211111222112112211221221122212111222122111111111111111111111111", "positions_angstrom": [[10.306, 9.537, 11.901], [10.1, 1.486, 15.27], [5.052, 5.329, 9.698], [5.727, 4.44, 7.57], [4.839, 8.406, 11.688], [9.86, 3.636, 6.17], [4.069, 10.345, 7.909], [6.861, 6.669, 8.986], [10.079, 9.358, 13.5], [6.888, 3.736, 9.844], [6.14, 8.212, 12.652], [3.89, 1.062, 5.566], [5.192, 7.603, 6.354], [7.176, 2.144, 9.957], [0.526, 6.206, 10.618], [2.938, 6.509, 9.684], [1.426, 7.014, 9.552], [2.062, 2.992, 5.919], [9.553, 6.292, 6.328], [6.739, 4.906, 8.727], [4.602, 10.347, 6.363], [10.162, 10.208, 6.796], [0.714, 2.523, 8.106], [4.682, 3.587, 5.482], [3.867, 2.398, 7.825], [8.491, 9.037, 13.453], [2.219, 10.219, 11.902], [0.279, 1.008, 5.999], [8.765, 2.014, 9.419], [7.862, 7.971, 9.314], [3.622, 2.554, 6.205], [1.295, 8.659, 9.866], [4.767, 10.049, 11.672], [7.714, 7.945, 12.523], [6.201, 0.14, 6.531], [4.479, 6.776, 9.198], [0.982, 9.925, 10.896], [9.982, 3.866, 11.398], [4.22, 1.172, 8.851], [3.304, 1.201, 10.139], [7.399, 4.626, 5.594], [4.439, 8.884, 5.656], [8.222, 4.952, 8.041], [5.248, 6.187, 5.56], [5.813, 1.442, 9.294], [1.017, 6.368, 8.036], [5.783, 4.693, 5.977], [9.318, 7.638, 8.664], [3.734, 7.486, 12.345], [0.593, 5.026, 11.714], [0.616, 0.988, 10.41], [3.548, 0.562, 11.651], [10.494, 0.165, 14.357], [8.778, 4.847, 6.494], [0.413, 1.902, 16.571], [7.301, 9.563, 7.034], [8.658, 9.953, 6.255], [0.171, 5.651, 13.135], [0.294, 6.034, 15.65], [10.303, 7.266, 7.42], [3.756, 5.919, 16.295], [10.142, 0.188, 8.35], [4.367, 7.405, 7.724], [0.892, 6.602, 14.252], [7.586, 9.566, 8.636], [0.325, 8.695, 6.766], [10.347, 1.604, 9.117], [0.586, 2.57, 6.491], [8.366, 7.419, 16.007], [6.732, 8.081, 6.631], [8.044, 8.074, 10.922], [5.017, 8.022, 10.122], [8.831, 9.67, 22.05], [5.332, 6.947, 22.249], [1.833, 8.421, 23.635], [7.104, 5.352, 20.433], [3.574, 2.025, 24.058], [0.078, 0.584, 22.528], [5.325, 4.417, 22.052], [0.079, 5.833, 22.536], [7.198, 1.781, 11.524], [5.334, 8.42, 23.639], [5.821, 11.016, 15.401], [3.348, 1.28, 16.561], [7.08, 0.583, 22.536], [3.615, 5.448, 20.348], [7.078, 2.022, 24.064], [1.763, 0.476, 18.472], [0.082, 9.716, 24.002], [1.83, 6.946, 22.247], [0.066, 5.596, 20.36], [8.889, 4.63, 19.761], [1.828, 1.697, 22.243], [8.492, 1.305, 15.405], [8.826, 3.169, 23.64], [3.769, 7.247, 18.13], [3.623, 0.469, 20.39], [8.443, 5.663, 18.07], [4.084, 9.966, 16.313], [5.175, 4.241, 12.434], [1.826, 3.169, 23.636], [7.085, 9.716, 24.012], [5.684, 7.91, 19.096], [2.797, 8.688, 17.245], [3.581, 7.277, 24.058], [5.01, 10.602, 18.151], [1.967, 2.692, 19.64], [5.344, 4.512, 19.984], [1.817, 9.676, 19.938], [5.061, 4.323, 16.712], [0.078, 2.022, 24.06], [3.58, 5.834, 22.534], [8.831, 6.947, 22.248], [3.495, 1.721, 18.54], [1.784, 4.68, 19.708], [8.829, 1.7, 22.246], [0.154, 1.886, 18.69], [4.361, 3.587, 14.899], [3.584, 9.719, 24.01], [0.083, 7.274, 24.063], [5.324, 8.067, 16.586], [8.93, 9.812, 19.763], [5.337, 9.667, 22.054], [5.33, 1.696, 22.25], [5.517, 5.588, 18.242], [8.833, 8.42, 23.636], [7.079, 5.832, 22.537], [0.419, 4.054, 18.178], [9.199, 0.465, 18.168], [3.579, 0.583, 22.533], [7.069, 4.465, 24.013], [1.836, 9.668, 22.049], [5.24, 2.769, 19.177], [5.326, 3.171, 23.638], [10.361, 2.794, 14.281], [0.068, 0.546, 20.427], [5.224, 9.631, 19.941], [8.82, 4.419, 22.055], [7.083, 7.273, 24.064], [1.826, 4.418, 22.053], [6.931, 7.148, 17.634], [0.071, 4.465, 24.009], [3.575, 4.468, 24.01], [6.425, 5.645, 15.726], [8.308, 5.676, 15.023], [7.989, 6.477, 13.157], [8.983, 2.76, 19.486], [3.839, 1.919, 12.485], [3.371, 3.71, 17.698], [8.255, 8.361, 18.533], [1.71, 4.086, 16.171], [2.424, 6.208, 14.185], [0.186, 8.585, 19.601], [7.092, 1.068, 16.911], [2.014, 6.182, 18.328], [10.351, 7.156, 17.832], [3.377, 8.415, 19.843], [9.039, 2.491, 12.609], [3.916, 3.909, 10.97], [7.658, 3.561, 13.568], [3.627, 8.997, 14.597], [6.605, 2.982, 16.524], [4.276, 7.111, 14.508], [2.099, 4.377, 11.755], [5.586, 2.532, 13.765], [0.466, 8.137, 14.056], [7.056, 10.494, 20.323]]}, "run_times": ["melt and quench of 2 cells with the learned potential PET-MAD, 64 runs (167 atoms): 2,121 to 5,614 s each on 4 vCPUs (AMD EPYC, Intel Xeon).", "r²SCAN relaxation, 128 runs (167 atoms): 525 to 2,650 s each on 16 vCPUs (AMD EPYC, Intel Xeon).", "HSE06 single point, 4 runs (167 atoms): 605 to 1,013 s each on 16 vCPUs (AMD EPYC)."]}